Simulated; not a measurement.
{"fragment": "AlO", "formula": "AlO", "face": "Mo(110)", "about": "Part of a network of reactions for the thermal atomic layer deposition of Mo on itself. The slab was cut from the crystal at rev-vdW-DF2's lattice (a = 3.149 Å), and is 6.7 Å thick, with its lowest 50% of atoms held. In rev-vdW-DF2's tests of this slab with Cl, CO and an adatom, a finer k-mesh than the energies' moved an energy of adsorption by up to 0.03 eV (1.5%), a wider cell (where the site was the same) by 0.02 eV (0.8%), and more held layers by 0.02 eV (0.9%), where the percentages are of those energies' mean size. ", "method": "Plane-wave PAW DFT. rev-vdW-DF2 made the structures and vibrations, from starts that learned potentials proposed, and r²SCAN+rVV10, optB88-vdW and RPBE are single points on those structures. optB88-vdW is close kin to rev-vdW-DF2, so their agreement shows little, and RPBE has no dispersion, so it binds large fragments too weakly. A star marks what is adsorbed. Each fragment is alone in its cell on a clean face, where a film that grows is crowded and rough. Energies are electronic, with no zero-point energy unless they say so. The slab is Mo64, with its lowest 32 atoms held, in a cell of 1.12 nm² by 22.5 Å, with a dipole correction. Its k-mesh is 2×2 shifted for structures and 3×3 for energies, which are extrapolated from a Gaussian smearing of 0.2 eV. Each energy had a search for lower electronic states. rev-vdW-DF2's also tested for a magnet, and the other methods have spin only where it found one. Free molecules and solids were relaxed in rev-vdW-DF2 too, in cells and meshes of their own, and each method has one cutoff for them and the slab. Atoms count as bonded within 1.22 times the sum of their covalent radii plus 0.1 Å, and hollows of different stacking aren't told apart. Wavenumbers are with the slab held still, so by the reduced mass the stretch of a bond to one of its atoms is too low, by up to about half where that atom is much the lighter.", "search": "The learned potential PET-MAD relaxed 40 starts, which were made by docking it at random sites. It then tried 16 changes to the lowest. Another learned potential relaxed 48 more starts. DFT relaxed 2 of the proposed structures.", "known_errors": ["Against 9 binding energies of H, O and small molecules on Ru, Rh and Ir, derived from measurements, the mean absolute error was 0.33 eV (29% of the mean size) in rev-vdW-DF2, 0.49 (43%) in r²SCAN+rVV10, 0.33 (29%) in optB88-vdW and 0.29 (25%) in RPBE. In rev-vdW-DF2, all of them were too strong. RPBE's error is mostly that of NH₃ and two alkanes, which it binds too weakly or not at all. In rev-vdW-DF2, 7 differences between them of over 0.2 eV (0.61 on average) were 25% off, and 100% had the right sign. So rev-vdW-DF2 missed our pass mark (0.2 eV and 25%, with differences under 50% off and 85% right in sign). Trends between faces are barely tested. No measured case had a halogen, a precursor or a large ligand, or was on Mo or a compound.", "In all 26 whole reactions that were checked against tabulated enthalpies (of metal halides, carbonyls and RuO₄), all four methods put the way from the gaseous precursor to the film too far uphill, by a mean 1.6 to 1.9 eV a molecule (47% to 57% of the mean size). Their spread doesn't show this error, and how it's shared among the steps is unknown.", "A random 75 early fragments were searched again, about three times as hard and from another seed. In rev-vdW-DF2 that found a state over 0.1 eV lower (3% of a mean formation energy) in 6 of them, by at most 0.8 eV. The larger ones among them had had about 50 to 65 starts on PET-MAD, where later ones have 112."], "formation_energy_eV": {"reaction": "Al(solid) + H2O(g) → AlO* + H2(g)", "rev-vdW-DF2": -2.08, "r²SCAN+rVV10": -2.06, "optB88-vdW": -2.25, "RPBE": -1.41, "range": "0.84 eV, 43% of their mean size (0.19 eV without RPBE)", "signs": "agree"}, "in_rev-vdW-DF2": {"bonded": "Al to 4 Mo; O to 3 Mo", "bonds_to_the_slab_Å": {"Al1–Mo(s)": [2.65, 2.67, 2.84, 3.19], "O2–Mo(s)": [2.12, 2.18, 2.23]}, "own_bonds_Å": {"Al1–O2": 1.91}, "bader_charge_e": -0.52, "bader_charges_e": {"Al1": 0.82, "O2": -1.34}, "work_function_eV": {"clean": 4.84, "with_it": 4.64}, "d_band_centre_of_the_bonded_atoms_when_clean_eV": -0.21, "largest_move_of_a_slab_atom_Å": 0.15, "wavenumbers_cm-1": "133 181 233 294 367 458", "poses_and_their_eV_above_it_on_the_structures_mesh": [["Al to 4 Mo; O to 3 Mo", 0.0], ["Al to 3 Mo; O to 3 Mo", 0.1]], "structure_Å": "Al1 0.00 0.00 2.06; O2 0.11 -1.79 1.41; Mo(s) -1.24 -1.05 -0.06; Mo(s) -2.00 1.48 0.07; Mo(s) 1.68 -1.10 0.06; Mo(s) 0.74 1.52 0.02; Mo(s) -0.13 -3.57 0.10"}, "run_times": ["a search for a fragment's poses with the learned potential PET-MAD (66 atoms): 75 s on 16 vCPUs (Intel Xeon).", "relaxations with a learned potential, and not DFT (66 atoms): 5 s on one shared H100.", "rev-vdW-DF2 relaxation of a slab, 3 runs (64 to 66 atoms): 29 to 199 s each on 16 vCPUs (AMD EPYC, Intel Xeon).", "rev-vdW-DF2 single point on a slab, with a search for lower electronic states, 4 runs (64 to 66 atoms): 19 to 400 s each on 16 vCPUs (AMD EPYC, Intel Xeon).", "r²SCAN+rVV10 single point on a slab, with a search for lower electronic states, 2 runs (64 to 66 atoms): 123 to 131 s each on 16 vCPUs (AMD EPYC).", "optB88-vdW single point on a slab, with a search for lower electronic states, 2 runs (64 to 66 atoms): 37 to 42 s each on 16 vCPUs (AMD EPYC).", "RPBE single point on a slab, with a search for lower electronic states, 2 runs (64 to 66 atoms): 32 to 49 s each on 16 vCPUs (AMD EPYC, Intel Xeon).", "rev-vdW-DF2 force constants of an adsorbate by finite differences in the DFT code (66 atoms): 170 s on 16 vCPUs (AMD EPYC)."]}